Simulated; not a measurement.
{"formula": "BaS", "space_group": "Fm-3m", "property": "relaxed structure and ground state", "method": {"name": "HSEsol", "program": "dft", "in_general": "The crystal is relaxed with density functional theory in a plane-wave PAW code, using HSEsol, a hybrid of PBEsol with a quarter of exact exchange at short range, with spin. DFT starts from a learned potential's guess (PET-MAD or PET-OMat) where that lies near the starting structure, and from the starting structure too where the guess goes far. A few collinear magnetic orders are tried wherever a moment survives, and the relaxation keeps the starting symmetry unless such an order lowers it. All this is at 0 K, for perfectly ordered crystals, without zero-point energy, spin–orbit coupling, a Hubbard U or long-range dispersion forces. Here r²SCAN relaxes each crystal first and searches its magnetic orders. HSEsol then relaxes it again on a coarser k-mesh, and its energy is corrected to the usual mesh by the change that r²SCAN shows between the two. In HSE06, where we tested it, that leaves an error of about 2 meV per atom in an insulator, and up to 20 in a metal. Where both functionals give a crystal no moments and a gap of over 0.15 eV, and r²SCAN shows that the coarser mesh displaces its structure, that is corrected in the same way.", "caveats": ["HSEsol keeps HSE06's screening length, which HSE06's authors chose partly by its agreement with 13 solids' measured band gaps, and this crystal may have been among them."]}, "values": {"volume_Å3_per_atom": 31.94, "density_g_per_cm3": 4.4, "formation_energy_eV_per_atom": -2.342, "band_gap_eV": 2.96, "least_direct_gap_eV": 3.08, "magnetic_order": "none"}, "structure": {"cell": {"a": 6.345}, "sites": [["Ba", "4a", 0, 0, 0], ["S", "4b", 0.5, 0.5, 0.5]], "relaxed_in": "HSEsol", "starting_structure": "a measured one from the Crystallography Open Database", "before_relaxation": {"space_group": "Fm-3m", "cell": {"a": 6.388}, "sites": [["Ba", "4a", 0, 0, 0], ["S", "4b", 0.5, 0.5, 0.5]]}}, "measured": ["Measured at an unlisted temperature: a = 6.388 Å (Wyckoff, Crystal Structures, volume 1, 1963; COD 9008600). The relaxed volume is 2.0% smaller."], "notes_on_the_results": {"notes": ["Relaxed BaS: space group Fm-3m, 2 atoms in the primitive cell, 31.94 Å³ per atom, 4.40 g/cm³", "Neighbours: Ba has 6 S at 3.17 Å [BaS₆ octahedron]. S has 6 Ba at 3.17 Å.", "Formation energy: −2.342 eV per atom, from bcc Ba (space group Im-3m) and orthorhombic S₈ (space group Fddd).", "Magnetism: no moments.", "r²SCAN had relaxed the crystal to 33.16 Å³ per atom.", "Band gap (HSEsol): 2.96 eV, indirect, from Γ to X. The least direct gap is 3.08 eV, at X. On this structure r²SCAN's gap is 2.52 eV, and its least direct gap is 2.61 eV."]}, "run_times": {"this_calculation": ["r²SCAN single point, 4 runs (2 atoms): from 1 s (4×4×4 k-mesh) to 4 s (5×5×5 k-mesh, spin-polarised) on 4 vCPUs (Intel Xeon), summing to 9 s.", "r²SCAN relaxation (2 atoms, 5×5×5 k-mesh, 4 steps): 4 s on 4 vCPUs (Intel Xeon 6975P-C).", "HSEsol relaxation (2 atoms, 4×4×4 k-mesh, 4 steps): 46 s on 16 vCPUs (Intel Xeon).", "r²SCAN single point with band energies, 3 runs (2 atoms, 5×5×5 k-mesh): from 1 s (bands at 48 k-points) to 5 s (bands at 12 k-points) on 4 vCPUs (Intel Xeon), summing to 7 s.", "HSEsol single point with band energies (2 atoms, 5×5×5 k-mesh, bands at 2 k-points): 4 s on 16 vCPUs (Intel Xeon).", "Together these used 15 vCPU-minutes."]}}